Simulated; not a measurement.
{"material": "amorphous SiO₂/largely crystalline HfO₂ with an oxide layer of 75% Sn and 25% Ti", "family": "dipole layers between amorphous silica and largely crystalline hafnia", "design": {"dopant": "Ti", "codopant": "Sn", "share": 75}, "added_cations_1e14_per_cm2": {"Sn": 5.44, "Ti": 1.81}, "method": "Learned potentials made this structure. NEP89 quenched the two films, and PET-MAD relaxed them, and then, with every mass set to 25 u, melted the middle of the stack at 5000 K, held it at 3200 K for 4.5 ps, cooled it to 1400 K in 9 ps and then to 100 K, and relaxed it. r²SCAN at 500 eV (PAW, Γ point, dipole correction) then relaxed it for up to 12 steps, towards 0.12 eV/Å. Atoms tagged 0 stayed where the potentials put them, and those tagged 2 moved as one body. The undoped stacks' and crystalline oxides' values were calculated beforehand in the DFT code, with the same PAW files. A threshold shift is the vacuum step of a blank, which is the same stack with a layer of HfO₂, less this stack's.", "check_against_measurements": "This method missed its check: for six elements, differences between mean shifts were 0.32 V off, where 0.25 was allowed and predicting no change gives 0.44. That supports a large change's direction, and not its size. The other quantities are unchecked. No measured shift was compared for Sn. Measured with Ti alone, in other stacks: about +0.25 V for 1 nm of its oxide (Maeng et al., Applied Physics Letters 96, 082905, 2010).", "limits": "There is no silicon channel, gate metal or fixed charge, and the layer was put at the interface by hand. The potentials have no explicit long-range electrostatics. PET-MAD's energies favour large dipoles more than r²SCAN's do, so it probably exaggerates differences between layers. The slab's free faces can set its gap. The melt's height is fixed by an assumed volume for each oxide, which the added thickness mostly repeats.", "note": "This is one small glass. Its step scatters from glass to glass by 0.6 to 1.2 V, depending on the layer, so only the mean of many is a prediction. A state's shares are as the DFT code divides it among the atoms, and another division would give other shares.", "zero_of_the_shifts": "The blank only adds HfO₂ to HfO₂, which should shift nothing, yet its vacuum step lies 0.26 ± 0.05 V from that of the stack with no layer, for an unknown cause. So the zero of these shifts is unsure by about that much, and those from the blank were mostly more negative than the measured ones. This layer's mean shift is negative from the blank and positive from the stack with no layer, so the calculation doesn't show which way it moves a threshold.", "threshold_shift_of_all_cells_V": {"mean": -0.177, "standard_error": 0.064, "cells": 120, "mean_from_the_stack_with_no_layer": 0.059}, "r2SCAN": {"vacuum_step_hafnia_less_silica_eV": -1.659, "slab_gap_eV": 3.029, "highest_filled_state_shares": {"O": 0.96, "Si": 0.01, "Hf": 0.01, "Sn": 0.01, "Ti": 0.0}, "lowest_empty_state_shares": {"O": 0.47, "Si": 0.01, "Hf": 0.03, "Sn": 0.31, "Ti": 0.17}, "threshold_shift_V": 0.1, "largest_force_left_eV_per_angstrom": 0.109, "dopants": {"Sn": {"effective_coordination_number": 5.0, "oxygen_bond_angstrom": 2.033, "share_of_its_oxygens_on_Si": 0.26, "share_of_its_oxygens_on_Hf": 0.48}, "Ti": {"effective_coordination_number": 4.46, "oxygen_bond_angstrom": 1.902, "share_of_its_oxygens_on_Si": 0.1, "share_of_its_oxygens_on_Hf": 0.8}}, "Si_O_Si_bridges": 44, "oxygens_on_one_Si": 8, "O_O_bonds": 0}, "structure_from_the_learned_potentials": {"cell_angstrom": [10.5, 10.5, 29.0], "elements": "O O Si O O O O Si Si O O Si O O O Si O O Si Si Si O O Si O O O Si O O Si Si O O O O O Si Si O O O Si Si O O Si O O Si O O O O O O O O O Si O Si Si O O O O Si Si O O Si O Hf O Hf O Hf Hf O O Hf Hf O O O O Hf O O O O O O O Hf O Hf O Hf O Hf O O Hf O O Hf O O O Hf O Hf O O O O O Hf O O O Hf O O O O Hf Hf O Hf Hf Hf O O O Hf O O O O O Hf Sn Sn O O O Sn Sn Ti O O O O O O O O O O Sn O Ti O Sn O", "tags": "011101000101001110010010000011001100010010101110111010100001101011110111112211121121222211222112111112122111222222221111121112121221121222211222111111111111111111111111", "positions_angstrom": [[2.293, 9.936, 7.086], [7.784, 0.487, 9.805], [1.3, 0.582, 15.96], [3.005, 5.068, 10.987], [10.026, 10.475, 7.291], [9.087, 5.879, 11.707], [7.614, 9.796, 5.982], [3.198, 8.731, 6.491], [0.568, 2.601, 8.559], [5.928, 9.088, 12.814], [9.346, 1.275, 5.194], [2.344, 0.156, 13.123], [1.461, 1.271, 8.566], [9.196, 4.045, 5.325], [5.551, 2.426, 12.138], [6.77, 6.551, 9.553], [8.27, 7.207, 9.576], [6.15, 9.936, 8.138], [1.002, 10.329, 7.985], [7.039, 2.58, 12.76], [3.392, 6.002, 7.368], [3.493, 7.612, 7.644], [7.361, 4.174, 12.966], [0.441, 7.893, 5.691], [5.853, 1.203, 6.176], [0.282, 7.858, 7.333], [1.754, 5.787, 7.434], [6.083, 5.442, 6.633], [6.735, 6.721, 12.578], [5.106, 0.466, 10.462], [0.398, 6.431, 8.143], [9.341, 2.633, 6.115], [6.24, 7.696, 15.702], [3.813, 2.743, 10.158], [2.081, 8.043, 5.419], [0.166, 2.857, 7.017], [4.703, 9.292, 6.01], [3.063, 4.087, 9.678], [6.062, 10.117, 6.521], [10.09, 9.16, 5.11], [6.852, 5.218, 10.512], [6.029, 2.026, 8.637], [5.639, 7.752, 11.948], [9.2, 10.286, 5.886], [0.886, 9.458, 9.382], [1.531, 3.739, 9.208], [0.392, 9.641, 10.924], [9.614, 5.577, 7.547], [10.033, 0.48, 11.107], [4.386, 1.708, 11.27], [9.705, 2.443, 9.463], [6.267, 6.156, 8.076], [4.123, 7.387, 12.428], [4.55, 5.86, 6.166], [3.17, 1.285, 12.259], [10.116, 6.56, 5.179], [7.469, 5.895, 5.86], [5.995, 3.833, 6.637], [8.076, 2.392, 7.094], [6.249, 0.561, 9.309], [1.379, 0.761, 14.323], [9.087, 5.544, 5.971], [8.916, 1.436, 10.479], [3.85, 4.76, 8.337], [9.966, 8.356, 11.311], [1.654, 5.806, 13.928], [5.801, 7.644, 10.322], [9.521, 6.986, 10.605], [6.465, 2.39, 7.119], [8.176, 2.199, 11.674], [0.312, 6.49, 9.73], [7.538, 5.442, 12.001], [4.675, 5.149, 14.107], [7.997, 0.558, 19.699], [4.698, 0.527, 21.881], [8.19, 1.789, 23.46], [7.623, 10.218, 17.861], [1.228, 5.794, 19.683], [2.865, 3.346, 17.529], [6.436, 2.94, 23.888], [2.945, 4.631, 20.27], [6.55, 8.395, 18.027], [9.936, 4.375, 22.357], [4.635, 4.12, 18.354], [4.697, 5.777, 21.875], [9.943, 0.498, 23.834], [1.186, 0.532, 21.876], [4.692, 7.036, 23.457], [3.315, 9.69, 13.885], [8.239, 9.765, 14.87], [9.945, 8.19, 23.887], [8.193, 8.505, 22.073], [4.695, 8.504, 22.068], [8.68, 2.55, 16.306], [9.783, 10.01, 20.159], [4.691, 1.789, 23.46], [9.996, 4.653, 20.28], [4.602, 5.682, 19.677], [3.004, 10.062, 20.332], [6.642, 3.318, 18.374], [1.194, 4.36, 18.266], [1.187, 1.79, 23.458], [6.226, 1.828, 19.796], [1.187, 3.256, 22.067], [1.189, 7.04, 23.453], [1.442, 9.151, 18.52], [6.908, 7.202, 19.516], [10.138, 3.047, 17.856], [6.446, 0.499, 23.831], [4.69, 3.251, 22.065], [2.939, 5.747, 23.819], [9.943, 9.627, 22.36], [8.185, 5.782, 21.876], [2.938, 4.37, 22.354], [8.187, 3.255, 22.069], [1.181, 5.78, 21.873], [0.668, 1.914, 19.152], [6.527, 4.648, 20.09], [10.071, 7.025, 19.221], [10.396, 8.308, 17.44], [2.974, 7.035, 19.475], [2.94, 8.187, 23.885], [4.735, 9.547, 18.145], [4.756, 0.428, 19.766], [3.68, 1.574, 18.444], [6.44, 5.747, 23.833], [4.907, 6.836, 17.875], [6.44, 8.189, 23.89], [3.129, 8.219, 17.742], [6.446, 9.622, 22.362], [8.198, 0.532, 21.878], [1.141, 0.19, 19.78], [8.415, 5.863, 19.689], [6.438, 4.374, 22.359], [6.362, 4.602, 16.472], [9.938, 2.941, 23.887], [2.94, 0.498, 23.827], [8.192, 7.037, 23.461], [2.939, 2.939, 23.885], [6.428, 9.751, 20.192], [1.473, 6.978, 17.287], [1.192, 8.507, 22.063], [9.936, 5.748, 23.829], [2.943, 9.623, 22.36], [3.284, 5.661, 12.838], [8.292, 7.843, 15.18], [2.712, 10.338, 16.5], [8.517, 2.291, 18.907], [1.551, 9.761, 12.023], [4.798, 5.852, 15.968], [4.902, 8.85, 14.528], [4.324, 0.922, 16.69], [8.261, 5.997, 14.552], [1.148, 2.102, 16.657], [8.372, 7.771, 17.245], [6.11, 1.817, 17.093], [8.42, 4.644, 18.004], [10.362, 7.466, 15.545], [5.531, 10.424, 15.586], [7.181, 1.92, 14.194], [3.684, 2.365, 15.96], [2.914, 5.027, 16.346], [7.437, 0.83, 15.849], [3.687, 7.667, 15.75], [1.106, 5.912, 15.658], [0.086, 10.156, 16.531], [8.261, 4.487, 15.773], [10.334, 4.646, 16.026]]}, "structure_after_r2SCAN": {"cell_angstrom": [10.5, 10.5, 29.0], "elements": "O O Si O O O O Si Si O O Si O O O Si O O Si Si Si O O Si O O O Si O O Si Si O O O O O Si Si O O O Si Si O O Si O O Si O O O O O O O O O Si O Si Si O O O O Si Si O O Si O Hf O Hf O Hf Hf O O Hf Hf O O O O Hf O O O O O O O Hf O Hf O Hf O Hf O O Hf O O Hf O O O Hf O Hf O O O O O Hf O O O Hf O O O O Hf Hf O Hf Hf Hf O O O Hf O O O O O Hf Sn Sn O O O Sn Sn Ti O O O O O O O O O O Sn O Ti O Sn O", "tags": "011101000101001110010010000011001100010010101110111010100001101011110111112211121121222211222112111112122111222222221111121112121221121222211222111111111111111111111111", "positions_angstrom": [[2.293, 9.936, 7.086], [7.786, 0.45, 9.798], [1.432, 0.707, 15.732], [3.018, 5.17, 10.877], [10.026, 10.475, 7.291], [9.187, 5.81, 11.637], [7.614, 9.796, 5.982], [3.198, 8.731, 6.491], [0.568, 2.601, 8.559], [6.105, 9.226, 12.525], [9.346, 1.275, 5.194], [2.401, 0.235, 12.936], [1.461, 1.271, 8.566], [9.196, 4.045, 5.325], [5.529, 2.538, 12.036], [6.83, 6.503, 9.531], [8.318, 7.182, 9.564], [6.15, 9.936, 8.138], [1.002, 10.329, 7.985], [7.03, 2.6, 12.619], [3.392, 6.002, 7.368], [3.493, 7.612, 7.644], [7.447, 4.178, 13.003], [0.441, 7.893, 5.691], [5.853, 1.203, 6.176], [0.282, 7.858, 7.333], [1.754, 5.787, 7.434], [6.083, 5.442, 6.633], [6.853, 6.815, 12.467], [5.096, 0.498, 10.436], [0.398, 6.431, 8.143], [9.341, 2.633, 6.115], [6.396, 7.649, 15.232], [3.835, 2.8, 10.045], [2.081, 8.043, 5.419], [0.166, 2.857, 7.017], [4.703, 9.292, 6.01], [3.039, 4.12, 9.632], [6.062, 10.117, 6.521], [10.09, 9.16, 5.11], [6.91, 5.199, 10.536], [6.029, 2.026, 8.637], [5.775, 7.839, 11.79], [9.2, 10.286, 5.886], [0.848, 9.457, 9.368], [1.502, 3.755, 9.213], [0.387, 9.639, 10.913], [9.614, 5.577, 7.547], [10.016, 0.474, 11.135], [4.38, 1.784, 11.164], [9.707, 2.409, 9.427], [6.267, 6.156, 8.076], [4.276, 7.525, 12.405], [4.55, 5.86, 6.166], [3.082, 1.427, 12.056], [10.116, 6.56, 5.179], [7.469, 5.895, 5.86], [5.995, 3.833, 6.637], [8.076, 2.392, 7.094], [6.254, 0.561, 9.299], [1.385, 0.776, 14.1], [9.087, 5.544, 5.971], [8.92, 1.417, 10.436], [3.85, 4.76, 8.337], [9.98, 8.346, 11.326], [1.763, 5.98, 13.756], [5.826, 7.617, 10.194], [9.574, 6.978, 10.589], [6.465, 2.39, 7.119], [8.155, 2.325, 11.507], [0.371, 6.509, 9.724], [7.637, 5.476, 12.012], [4.826, 5.141, 13.796], [8.287, 0.665, 19.27], [4.977, 0.582, 21.404], [8.469, 1.844, 22.982], [7.907, 10.263, 17.473], [1.516, 5.942, 19.219], [3.095, 3.461, 17.233], [6.715, 2.995, 23.411], [3.191, 4.674, 19.754], [6.724, 8.48, 17.888], [10.215, 4.43, 21.88], [4.939, 4.227, 17.914], [4.976, 5.832, 21.398], [10.222, 0.554, 23.357], [1.466, 0.588, 21.399], [4.971, 7.092, 22.98], [3.567, 10.007, 13.691], [8.502, 9.74, 14.62], [10.225, 8.245, 23.409], [8.472, 8.56, 21.596], [4.974, 8.559, 21.591], [8.851, 2.573, 15.924], [10.08, 10.12, 19.662], [4.97, 1.844, 22.982], [10.236, 4.716, 19.781], [4.937, 5.775, 19.244], [3.272, 10.172, 19.875], [6.909, 3.387, 17.944], [1.4, 4.557, 17.768], [1.467, 1.845, 22.981], [6.531, 1.879, 19.41], [1.466, 3.312, 21.59], [1.468, 7.095, 22.976], [1.679, 9.193, 18.197], [6.943, 7.144, 19.308], [10.353, 3.217, 17.472], [6.726, 0.554, 23.354], [4.969, 3.306, 21.588], [3.218, 5.802, 23.342], [10.222, 9.682, 21.883], [8.465, 5.838, 21.399], [3.218, 4.425, 21.877], [8.466, 3.311, 21.592], [1.461, 5.835, 21.396], [1.007, 2.13, 18.761], [6.808, 4.637, 19.666], [10.274, 7.166, 18.96], [10.543, 8.429, 17.242], [3.293, 7.128, 19.124], [3.219, 8.242, 23.408], [4.944, 9.624, 17.772], [5.018, 0.543, 19.312], [3.902, 1.692, 18.078], [6.72, 5.802, 23.356], [5.186, 6.946, 17.485], [6.719, 8.244, 23.413], [3.337, 8.31, 17.395], [6.725, 9.678, 21.885], [8.477, 0.587, 21.401], [1.431, 0.359, 19.312], [8.648, 5.942, 19.235], [6.718, 4.429, 21.882], [6.599, 4.628, 16.025], [10.217, 2.996, 23.409], [3.219, 0.553, 23.35], [8.471, 7.092, 22.984], [3.218, 2.994, 23.408], [6.709, 9.772, 19.7], [1.642, 7.043, 17.104], [1.471, 8.562, 21.586], [10.216, 5.804, 23.352], [3.222, 9.678, 21.883], [3.379, 5.773, 12.682], [8.455, 7.834, 14.963], [2.856, 10.489, 16.238], [8.794, 2.372, 18.498], [1.633, 9.73, 11.923], [5.054, 5.936, 15.613], [5.046, 8.913, 14.211], [4.518, 1.027, 16.279], [8.564, 6.065, 14.174], [1.356, 2.265, 16.292], [8.464, 7.736, 17.066], [6.297, 1.818, 16.776], [8.62, 4.728, 17.584], [10.506, 7.531, 15.411], [5.75, 10.398, 15.331], [7.221, 1.807, 13.956], [3.908, 2.508, 15.621], [3.163, 5.162, 16.052], [7.657, 0.778, 15.585], [3.836, 7.761, 15.435], [1.274, 5.946, 15.493], [0.225, 10.348, 16.419], [8.432, 4.436, 15.228], [10.47, 4.652, 15.644]]}, "run_times": ["melt and quench of 2 cells with the learned potential PET-MAD, 64 runs (168 atoms): 2,033 to 5,583 s each on 4 vCPUs (AMD EPYC, Intel Xeon).", "r²SCAN relaxation, 127 runs (168 atoms): 109 to 1,089 s each on 16 vCPUs (AMD EPYC, Intel Xeon).", "HSE06 single point, 3 runs (168 atoms): 490 to 1,494 s each on 16 vCPUs (AMD EPYC, Intel Xeon)."]}